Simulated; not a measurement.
{"material": "Mo(110) on MgGa₂O₄(001) (spinel structure)", "family": "metal films on oxides and halides", "design": {"metal": "Mo(110)", "substrate": "MgGa2O4(001)"}, "interface": "Mo(110) on MgGa₂O₄(001) (spinel structure)", "metal_structure": "bcc", "model": "A clean film on a clean face, at 0 K. It is strained to a common cell with at least six of its atoms to a layer, and never to a smaller one or a multiple of that, even where the two lattices match, so it usually meets the face at many different sites. The work of adhesion is the work to part them, or twice the metal's surface energy if that is less. The contact angle follows from it by the Young–Dupré equation.", "method": "r²SCAN+rVV10 with PAW at 450 eV, in the DFT code. The learned potential PET-MAD searched for the face's reconstruction and the film's placing, and DFT relaxed the lowest that it found, with the ceramic's lower half held and the film's outer layers rigid. There is no dipole correction. Each material's crystal and surface energy, and an insulator's band edges, were calculated once beforehand, and aren't among this design's timed runs.", "check_against_measurements": {"summary": "The work of adhesion was compared with published wetting, mostly read at second hand (Harding 1970, Ogino 1973, Li 1992, Gladkikh 2015, and others). Nearly all is of liquid drops, whose works were divided by 0.78, the median ratio of the liquids' measured tensions to the calculated surface energies. On 46 pairs, changes were 0.73 J/m² off, against 0.84 for predicting none, but changes of substrate alone were no better than predicting none, and Fe, Co and Ni on silica came out about 1 J/m² too low. So the least change is supported only for a change of metal. A single contact angle, fitted to all pairs, does better, at 0.60. Pairs that reacted in the laboratory were left out, though some are allowed here, such as Ti on MgO. The angle was not scored, and the height and the barrier are unchecked. Three pairs that were found later, on Y₂O₃ and BaTiO₃, were missed by 0.4 to 0.6 J/m², and leave those figures nearly as they are. Only 16 of the listed crystals were compared, so the rest are unchecked, as are films of Sb, Bi and compounds.", "properties": {"work of adhesion": {"bar": "missed, with an error in a change of 0.73 J/m² where at most 0.45 was allowed, and 73% of signs right where 80% were needed", "least_change_taken_as_resolved": "0.8 J/m²"}}, "failed": {"a work of adhesion's change between two substrates": "an error in a change of 0.68 J/m², against a bar of 0.45 and 0.60 for predicting no change"}}, "work_of_adhesion_J_per_m2": 1.36, "work_to_part_J_per_m2": 1.36, "work_to_part_before_sides_relax_J_per_m2": 2.13, "work_to_part_by_PET_MAD_J_per_m2": 1.0, "contact_angle_degrees": 127, "metal_surface_energy_J_per_m2": 3.37, "ceramic_surface_energy_mean_of_both_faces_J_per_m2": 1.37, "first_layer_above_highest_ceramic_atom_angstrom": 1.83, "first_layer_to_nearest_ceramic_atom": {"Mo–Mg": {"least_angstrom": 2.83, "mean_angstrom": 3.49}, "Mo–O": {"least_angstrom": 2.16, "mean_angstrom": 2.55}, "Mo–Ga": {"least_angstrom": 2.56, "mean_angstrom": 3.05}}, "area_angstrom2": 138.4, "film_principal_strains": [0.031, 0.0114], "angle_as_laid_between_film_shortest_in_plane_bond_and_face_shortest_repeat_degrees": 18.4, "k_mesh": [3, 2, 1], "electron_barrier_with_HSE06_edges_eV": 1.21, "ceramic_HSE06_gap_on_its_mesh_eV": 5.2, "barrier_range_over_the_middle_atoms_eV": 0.42, "barrier_definition": "The bulk's HSE06 conduction edge, lined up on the electrostatic potential at the slab's middle atoms, less the slab's r²SCAN+rVV10 Fermi level. The range is the span of those atoms' line-ups. That span is between single sites of a thin, relaxed slab, and isn't the mean's error. In 101 test designs the innermost atoms alone moved the mean by at most about 0.25 eV.", "bulk_HSE06_and_r2SCAN_edges_seconds_on_16_CPUs": 27, "structure_relaxed_by_PET_MAD": {"cell_angstrom": [[5.883, 5.883, 0.0], [-11.766, 11.766, 0.0], [0.0, 0.0, 26.409]], "elements": ["Mg", "Mg", "O", "O", "O", "O", "O", "O", "O", "O", "Ga", "Ga", "Ga", "Ga", "Ga", "Ga", "Ga", "Ga", "O", "O", "O", "O", "O", "O", "O", "O", "Mg", "Mg", "Mg", "Mg", "O", "O", "O", "O", "O", "O", "O", "O", "Ga", "Ga", "Ga", "Ga", "Ga", "Ga", "Ga", "Ga", "O", "O", "O", "O", "O", "O", "O", "O", "Mg", "Mg", "Mg", "Mg", "O", "O", "O", "O", "O", "O", "O", "O", "Ga", "Ga", "Ga", "Ga", "Ga", "Ga", "Ga", "Ga", "O", "O", "O", "O", "O", "O", "O", "O", "Mg", "Mg", "Mg", "Mg", "O", "O", "O", "O", "O", "O", "O", "O", "Ga", "Ga", "Ga", "Ga", "Ga", "Ga", "Ga", "Ga", "O", "O", "O", "O", "O", "O", "O", "O", "Mg", "Mg", "Mo", "Mo", "Mo", "Mo", "Mo", "Mo", "Mo", "Mo", "Mo", "Mo", "Mo", "Mo", "Mo", "Mo", "Mo", "Mo", "Mo", "Mo", "Mo", "Mo", "Mo", "Mo", "Mo", "Mo", "Mo", "Mo", "Mo", "Mo", "Mo", "Mo", "Mo", "Mo", "Mo", "Mo", "Mo", "Mo", "Mo", "Mo", "Mo", "Mo", "Mo", "Mo", "Mo", "Mo", "Mo", "Mo", "Mo", "Mo", "Mo", "Mo", "Mo", "Mo", "Mo", "Mo", "Mo", "Mo", "Mo", "Mo", "Mo", "Mo", "Mo", "Mo", "Mo", "Mo", "Mo", "Mo", "Mo", "Mo", "Mo", "Mo", "Mo", "Mo", "Mo", "Mo", "Mo", "Mo"], "positions_angstrom": [[-1.439, 1.466, 5.757], [-7.322, 7.349, 5.757], [0.004, 5.614, 5.52], [-5.879, 11.498, 5.52], [-0.006, 11.727, 5.5], [-5.889, 17.61, 5.5], [0.004, 2.979, 5.5], [-5.88, 8.862, 5.5], [-0.006, 9.092, 5.522], [-5.889, 14.975, 5.522], [-7.309, 16.177, 5.784], [-1.426, 10.294, 5.784], [-1.409, 4.402, 5.764], [-7.292, 10.286, 5.764], [1.422, 4.412, 5.784], [-4.461, 10.296, 5.784], [1.407, 10.305, 5.764], [-4.476, 16.188, 5.764], [3.06, 5.731, 5.735], [-2.824, 11.614, 5.735], [-3.066, 5.73, 5.709], [-8.949, 11.613, 5.709], [2.822, 3.096, 5.731], [-3.061, 8.98, 5.731], [-2.819, 3.093, 5.712], [-8.702, 8.976, 5.712], [1.44, 1.476, 5.753], [-4.443, 7.359, 5.753], [-0.002, 7.354, 6.497], [-5.885, 13.237, 6.497], [1.621, 4.428, 7.716], [-4.262, 10.312, 7.716], [-4.273, 4.397, 7.688], [-10.156, 10.281, 7.688], [4.261, 4.395, 7.716], [-1.622, 10.278, 7.716], [-1.611, 4.428, 7.688], [-7.494, 10.312, 7.688], [-8.793, 14.712, 7.816], [-2.91, 8.828, 7.816], [2.905, 8.835, 7.774], [-2.978, 14.718, 7.774], [-2.906, 5.873, 7.773], [-8.789, 11.756, 7.773], [2.908, 5.879, 7.814], [-2.975, 11.763, 7.814], [-1.558, 7.348, 7.798], [-7.441, 13.232, 7.798], [4.197, 7.361, 7.781], [-1.686, 13.244, 7.781], [-4.199, 7.348, 7.779], [-10.082, 13.231, 7.779], [1.556, 7.36, 7.799], [-4.328, 13.243, 7.799], [-0.0, 10.296, 8.787], [-5.883, 16.179, 8.787], [-0.0, 4.412, 8.787], [-5.883, 10.296, 8.787], [-2.941, 8.634, 9.761], [-8.827, 14.486, 9.799], [2.95, 8.731, 9.744], [-2.944, 14.6, 9.745], [-2.934, 5.995, 9.769], [-8.809, 11.854, 9.722], [2.899, 6.056, 9.769], [-2.939, 11.993, 9.798], [-10.309, 13.186, 9.74], [-4.415, 7.327, 9.744], [1.436, 7.381, 9.771], [-4.437, 13.261, 9.75], [-1.451, 7.343, 9.76], [-7.324, 13.185, 9.761], [-1.478, 1.484, 9.757], [-7.334, 7.402, 9.724], [-0.013, 2.81, 10.019], [-5.896, 8.697, 9.937], [0.01, 8.728, 9.926], [-5.848, 14.567, 9.978], [0.022, 0.113, 9.901], [-5.874, 6.054, 9.968], [-0.084, 5.986, 10.056], [-5.872, 11.88, 9.96], [2.836, 5.84, 11.761], [-2.955, 11.797, 11.787], [-2.894, 4.408, 10.96], [-8.789, 10.299, 10.903], [-1.392, 7.63, 11.827], [-7.263, 13.216, 11.781], [-1.412, 1.237, 11.763], [-7.262, 7.355, 11.906], [1.376, 1.41, 11.822], [-4.476, 7.538, 11.862], [1.365, 7.358, 11.731], [-4.51, 13.123, 11.89], [-5.87, 17.525, 11.848], [0.01, 11.842, 11.962], [-0.245, 6.076, 12.08], [-5.947, 11.741, 11.944], [-0.008, 2.811, 11.992], [-5.872, 8.89, 11.898], [0.115, 8.946, 11.866], [-5.759, 14.651, 11.963], [1.68, 4.279, 12.445], [-4.435, 10.346, 12.013], [1.324, 10.414, 12.036], [-4.486, 16.132, 12.04], [-1.442, 10.418, 12.018], [-7.193, 16.063, 12.092], [-1.328, 4.386, 12.238], [-7.173, 10.276, 12.02], [-2.908, 8.997, 11.714], [3.04, 2.857, 11.789], [-7.15, 10.222, 14.252], [-8.266, 12.818, 14.314], [-9.534, 15.272, 14.43], [-0.66, 3.106, 14.51], [-1.933, 5.35, 14.324], [-3.192, 7.741, 14.362], [-4.326, 10.412, 14.247], [-5.469, 13.097, 14.336], [-6.803, 15.603, 14.322], [-7.9, 18.045, 14.473], [0.976, 5.749, 14.42], [-0.434, 8.037, 14.402], [-1.594, 10.577, 14.241], [-2.752, 13.324, 14.325], [-3.99, 15.886, 14.217], [-10.985, 12.629, 14.334], [2.424, 8.473, 14.402], [-4.685, 4.96, 14.286], [-5.926, 7.536, 14.315], [-7.9, 8.779, 16.403], [-9.086, 11.278, 16.408], [-10.327, 13.752, 16.499], [-1.359, 1.652, 16.52], [-2.679, 4.109, 16.485], [-3.892, 6.548, 16.457], [-5.131, 9.065, 16.403], [-6.306, 11.561, 16.413], [-7.543, 14.049, 16.447], [-8.76, 16.535, 16.514], [0.173, 4.454, 16.514], [-1.102, 6.86, 16.5], [-2.368, 9.334, 16.428], [-3.522, 11.849, 16.399], [-4.774, 14.384, 16.432], [-5.956, 16.847, 16.461], [1.717, 7.218, 16.49], [0.42, 9.643, 16.451], [-0.774, 12.121, 16.418], [-7.109, 10.154, 18.686], [-8.348, 12.632, 18.686], [-9.586, 15.109, 18.686], [-0.607, 3.033, 18.686], [-1.845, 5.51, 18.686], [-3.084, 7.987, 18.686], [-4.322, 10.464, 18.686], [-5.561, 12.941, 18.686], [-6.8, 15.418, 18.686], [-8.038, 17.896, 18.686], [0.941, 5.82, 18.686], [-0.297, 8.297, 18.686], [-1.536, 10.774, 18.686], [-2.774, 13.251, 18.686], [-4.013, 15.728, 18.686], [-11.135, 12.322, 18.686], [2.49, 8.606, 18.686], [-4.632, 5.2, 18.686], [-5.871, 7.677, 18.686], [-7.884, 8.761, 20.909], [-9.122, 11.238, 20.909], [-10.361, 13.715, 20.909], [-1.381, 1.639, 20.909], [-2.62, 4.116, 20.909], [-3.858, 6.594, 20.909], [-5.097, 9.071, 20.909], [-6.335, 11.548, 20.909], [-7.574, 14.025, 20.909], [-8.812, 16.502, 20.909], [0.167, 4.426, 20.909], [-1.071, 6.903, 20.909], [-2.31, 9.38, 20.909], [-3.548, 11.858, 20.909], [-4.787, 14.335, 20.909], [-6.026, 16.812, 20.909], [1.715, 7.213, 20.909], [0.477, 9.69, 20.909], [-0.762, 12.167, 20.909]]}, "structure_relaxed_by_DFT": {"cell_angstrom": [[5.883, 5.883, 0.0], [-11.766, 11.766, 0.0], [0.0, 0.0, 26.409]], "elements": ["Mg", "Mg", "O", "O", "O", "O", "O", "O", "O", "O", "Ga", "Ga", "Ga", "Ga", "Ga", "Ga", "Ga", "Ga", "O", "O", "O", "O", "O", "O", "O", "O", "Mg", "Mg", "Mg", "Mg", "O", "O", "O", "O", "O", "O", "O", "O", "Ga", "Ga", "Ga", "Ga", "Ga", "Ga", "Ga", "Ga", "O", "O", "O", "O", "O", "O", "O", "O", "Mg", "Mg", "Mg", "Mg", "O", "O", "O", "O", "O", "O", "O", "O", "Ga", "Ga", "Ga", "Ga", "Ga", "Ga", "Ga", "Ga", "O", "O", "O", "O", "O", "O", "O", "O", "Mg", "Mg", "Mg", "Mg", "O", "O", "O", "O", "O", "O", "O", "O", "Ga", "Ga", "Ga", "Ga", "Ga", "Ga", "Ga", "Ga", "O", "O", "O", "O", "O", "O", "O", "O", "Mg", "Mg", "Mo", "Mo", "Mo", "Mo", "Mo", "Mo", "Mo", "Mo", "Mo", "Mo", "Mo", "Mo", "Mo", "Mo", "Mo", "Mo", "Mo", "Mo", "Mo", "Mo", "Mo", "Mo", "Mo", "Mo", "Mo", "Mo", "Mo", "Mo", "Mo", "Mo", "Mo", "Mo", "Mo", "Mo", "Mo", "Mo", "Mo", "Mo", "Mo", "Mo", "Mo", "Mo", "Mo", "Mo", "Mo", "Mo", "Mo", "Mo", "Mo", "Mo", "Mo", "Mo", "Mo", "Mo", "Mo", "Mo", "Mo", "Mo", "Mo", "Mo", "Mo", "Mo", "Mo", "Mo", "Mo", "Mo", "Mo", "Mo", "Mo", "Mo", "Mo", "Mo", "Mo", "Mo", "Mo", "Mo"], "positions_angstrom": [[-1.439, 1.466, 5.757], [-7.322, 7.349, 5.757], [0.004, 5.614, 5.52], [-5.879, 11.498, 5.52], [-0.006, 11.727, 5.5], [-5.889, 17.61, 5.5], [0.004, 2.979, 5.5], [-5.88, 8.862, 5.5], [-0.006, 9.092, 5.522], [-5.889, 14.975, 5.522], [-7.309, 16.177, 5.784], [-1.426, 10.294, 5.784], [-1.409, 4.402, 5.764], [-7.292, 10.286, 5.764], [1.422, 4.412, 5.784], [-4.461, 10.296, 5.784], [1.407, 10.305, 5.764], [-4.476, 16.188, 5.764], [3.06, 5.731, 5.735], [-2.824, 11.614, 5.735], [-3.066, 5.73, 5.709], [-8.949, 11.613, 5.709], [2.822, 3.096, 5.731], [-3.061, 8.98, 5.731], [-2.819, 3.093, 5.712], [-8.702, 8.976, 5.712], [1.44, 1.476, 5.753], [-4.443, 7.359, 5.753], [-0.002, 7.354, 6.497], [-5.885, 13.237, 6.497], [1.621, 4.428, 7.716], [-4.262, 10.312, 7.716], [-4.273, 4.397, 7.688], [-10.156, 10.281, 7.688], [4.261, 4.395, 7.716], [-1.622, 10.278, 7.716], [-1.611, 4.428, 7.688], [-7.494, 10.312, 7.688], [-8.793, 14.712, 7.816], [-2.91, 8.828, 7.816], [2.905, 8.835, 7.774], [-2.978, 14.718, 7.774], [-2.906, 5.873, 7.773], [-8.789, 11.756, 7.773], [2.908, 5.879, 7.814], [-2.975, 11.763, 7.814], [-1.558, 7.348, 7.798], [-7.441, 13.232, 7.798], [4.197, 7.361, 7.781], [-1.686, 13.244, 7.781], [-4.199, 7.348, 7.779], [-10.082, 13.231, 7.779], [1.556, 7.36, 7.799], [-4.328, 13.243, 7.799], [0.0, 10.296, 8.787], [-5.883, 16.179, 8.787], [0.0, 4.412, 8.787], [-5.883, 10.296, 8.787], [-2.932, 8.647, 9.748], [-8.836, 14.49, 9.773], [2.96, 8.741, 9.728], [-2.953, 14.61, 9.727], [-2.928, 6.014, 9.749], [-8.812, 11.842, 9.704], [2.91, 6.043, 9.728], [-2.948, 11.994, 9.772], [-10.316, 13.176, 9.756], [-4.415, 7.335, 9.759], [1.45, 7.379, 9.77], [-4.452, 13.263, 9.754], [-1.433, 7.366, 9.782], [-7.331, 13.177, 9.771], [-1.467, 1.48, 9.759], [-7.333, 7.412, 9.746], [-0.023, 2.814, 10.024], [-5.876, 8.7, 9.914], [0.037, 8.73, 9.942], [-5.867, 14.562, 9.955], [0.021, 0.111, 9.888], [-5.868, 6.06, 9.946], [-0.07, 5.996, 10.027], [-5.878, 11.884, 9.939], [2.883, 5.797, 11.698], [-2.979, 11.833, 11.748], [-2.89, 4.44, 10.938], [-8.799, 10.297, 10.902], [-1.385, 7.633, 11.826], [-7.32, 13.206, 11.764], [-1.438, 1.216, 11.734], [-7.289, 7.368, 11.825], [1.409, 1.405, 11.783], [-4.449, 7.579, 11.891], [1.463, 7.315, 11.698], [-4.521, 13.139, 11.86], [-5.877, 17.503, 11.872], [-0.023, 11.839, 11.948], [-0.212, 6.064, 12.053], [-5.967, 11.754, 11.955], [-0.066, 2.719, 12.027], [-5.864, 8.905, 11.89], [0.256, 8.882, 11.939], [-5.798, 14.641, 11.953], [1.734, 4.336, 12.488], [-4.421, 10.362, 12.015], [1.333, 10.458, 11.992], [-4.492, 16.105, 12.031], [-1.492, 10.483, 12.062], [-7.229, 16.055, 12.04], [-1.397, 4.505, 12.249], [-7.172, 10.28, 11.988], [-2.872, 9.026, 11.681], [2.994, 2.856, 11.75], [-7.128, 10.214, 14.239], [-8.244, 12.816, 14.274], [-9.49, 15.271, 14.406], [-0.645, 3.108, 14.488], [-1.942, 5.369, 14.299], [-3.173, 7.793, 14.328], [-4.332, 10.454, 14.24], [-5.442, 13.098, 14.316], [-6.787, 15.594, 14.292], [-7.894, 18.06, 14.447], [1.006, 5.784, 14.375], [-0.464, 8.101, 14.357], [-1.576, 10.644, 14.224], [-2.719, 13.342, 14.312], [-3.978, 15.879, 14.207], [-10.956, 12.592, 14.301], [2.425, 8.517, 14.384], [-4.672, 5.039, 14.278], [-5.882, 7.591, 14.338], [-7.88, 8.803, 16.402], [-9.063, 11.302, 16.386], [-10.291, 13.775, 16.47], [-1.344, 1.677, 16.482], [-2.673, 4.128, 16.454], [-3.882, 6.567, 16.442], [-5.114, 9.088, 16.412], [-6.288, 11.584, 16.406], [-7.509, 14.079, 16.428], [-8.75, 16.554, 16.481], [0.182, 4.485, 16.489], [-1.113, 6.872, 16.472], [-2.35, 9.372, 16.414], [-3.514, 11.872, 16.399], [-4.743, 14.406, 16.417], [-5.936, 16.871, 16.435], [1.713, 7.242, 16.454], [0.425, 9.67, 16.429], [-0.76, 12.15, 16.423], [-7.093, 10.18, 18.634], [-8.332, 12.657, 18.634], [-9.57, 15.134, 18.634], [-0.591, 3.058, 18.634], [-1.83, 5.536, 18.634], [-3.068, 8.013, 18.634], [-4.307, 10.49, 18.634], [-5.545, 12.967, 18.634], [-6.784, 15.444, 18.634], [-8.022, 17.921, 18.634], [0.957, 5.845, 18.634], [-0.281, 8.322, 18.634], [-1.52, 10.8, 18.634], [-2.758, 13.277, 18.634], [-3.997, 15.754, 18.634], [-11.119, 12.348, 18.634], [2.506, 8.632, 18.634], [-4.616, 5.226, 18.634], [-5.855, 7.703, 18.634], [-7.868, 8.787, 20.857], [-9.106, 11.264, 20.857], [-10.345, 13.741, 20.857], [-1.365, 1.665, 20.857], [-2.604, 4.142, 20.857], [-3.842, 6.619, 20.857], [-5.081, 9.096, 20.857], [-6.319, 11.574, 20.857], [-7.558, 14.051, 20.857], [-8.796, 16.528, 20.857], [0.183, 4.452, 20.857], [-1.056, 6.929, 20.857], [-2.294, 9.406, 20.857], [-3.533, 11.883, 20.857], [-4.771, 14.36, 20.857], [-6.01, 16.838, 20.857], [1.731, 7.239, 20.857], [0.493, 9.716, 20.857], [-0.746, 12.193, 20.857]]}, "notes_on_the_results": {"warnings": ["The ceramic's highest atom, from which the height is taken, is one O that stands 0.44 Å higher than the top of the bare face. It needn't have risen alone."]}, "run_times": ["search of a film's placings with PET-MAD (188 atoms): 219 s on 16 vCPUs (Intel Xeon).", "r²SCAN+rVV10 relaxation of a slab, 5 runs (76 to 188 atoms): 53 to 1,419 s each on 16 vCPUs (AMD EPYC, Intel Xeon).", "r²SCAN+rVV10 levels of a slab (188 atoms): 172 s on 16 vCPUs (AMD EPYC)."]}